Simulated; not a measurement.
{"property": "capture of carriers at a defect's level", "host": "α-Al₂O₃", "formula": "Al2O3", "space_group": "R-3c", "defect": "Nb on a site of Al", "symbol": "Nb_Al", "level": "(+2/+1)", "series": ["Capture at the levels of Nb_Al in α-Al₂O₃", "Capture at the (+2/+1) level of Nb_Al in α-Al₂O₃, alone and with a neighbouring defect", "Capture at the (+2/+1) level of defects on a site of Al in α-Al₂O₃", "Capture at the (+2/+1) level of Nb on a cation's site, in several hosts"], "method": "Every value is calculated by DFT, and not measured, in our plane-wave PAW DFT code. Each is under its method's name: the screened hybrid HSE06; DD-r²SCAN, which is r²SCAN with a share of 1/ε∞ = 0.322 of unscreened exact exchange; the middle-range hybrid HISS; or plain r²SCAN, whose gap is too narrow. The cell has 190 sites, on r²SCAN's lattice, with one mean-value k-point and smooth cutoffs centred on 510 eV (HSE06 and HISS) and 540 eV (DD-r²SCAN and r²SCAN). Each charge's start came from a search of many sites, shapes and spins in r²SCAN and HSE06. HSE06 relaxed those starts. To find two states that a downhill path joins, one charge's structure is then given the other charge and relaxed. Each method relaxed both states at those spins, and followed each along the line through the minima, with closed shells kept unpolarised. Lower electronic states were searched for at both minima's structures, and not at the other points. The points take a looser SCF tolerance than the default, which moved a test's energy by under 0.2 meV. Where the carrier leaves its orbital on the defect, the difference of the two curves is extended as a straight line. Levels have Kumagai and Oba's correction (Phys. Rev. B 89, 195205), and count from that method's own band edges. The ions beyond the cell are added, as a second vibration that a point charge displaces, to the relaxation energies, Huang–Rhys factors, light, barriers and cross-sections. Cross-sections follow Alkauskas, Yan and Van de Walle (Phys. Rev. B 90, 075202), on each method's anharmonic curves. All take HSE06's electron–phonon coupling with the bands within 26 meV of the edge, uncorrected for the cell's charge, and a point charge's Sommerfeld factor at HSE06's harmonic mean mass. That analysis is by our own code. There is no spin–orbit coupling, dispersion term, vibrational entropy or narrowing of the gap by vibrations.", "lab_check": {"result": "This kind missed most of the marks that were set before it was compared with measurements. Only its levels passed. The figures are HSE06's, mostly for Si, Ge and GaN, and no gate oxide or silicon nitride was checked.", "levels": "Passed in HSE06 and DD-r²SCAN, and missed in the other two. 55 of 57 were found, and missed by 0.13 eV on average (10% of the gap), and by up to 0.67. DD-r²SCAN's missed by 0.13, HISS's by 0.18 and r²SCAN's by 0.28. Differences within a host missed by 0.14 eV, which is 90% of their mean size, though those over 0.2 eV had the right sign in 93% of pairs. The only three in oxides (Ga₂O₃ and ZnO) were all about 0.4 eV too shallow (34 to 71% of their depth). HSE06's gaps of GaN and AlN are 8% too narrow, and the other hybrids' 5 to 16% too wide. Oxides' gaps may be further off.", "relaxation_energies": "Missed. 20 were too large by 0.17 eV on average (53% of the measured mean), as an offset and not a factor, and the other hybrids' were larger still. In GaN about 0.07 eV of that comes from how the measured ones are defined. Changes within a host were good to 28%, and those over 0.1 eV had the right sign in 96% of pairs. Ten phonon energies were 37% too low, largely as they leave out the ions beyond the cell.", "light": "Missed. All 16 energies were too low, by 0.45 eV on average (17%; DD-r²SCAN's missed by 12% and HISS's by 11%) and by up to 1.3 in ZnO, though changes over 0.2 eV within a host all had the right sign. Ten widths in GaN were within 11% on average, but their order was unreliable.", "cross_sections": "Missed badly. 30 of 44 got a value. The 16 that release under three times their relaxation energy were off by a median factor of 10, and by up to 10⁵. The other 14 were off by a median factor of about 6,000, and by up to 10¹⁰ or more, nearly all too low, as were all 7 at attractive centres.", "barriers": "Missed. The cross-sections' own had a value for only 11, which missed by 0.02 eV on average, or as much as their size. Of the 16 classical barriers on the curves, 8 were under 0.1 eV, and the rest were 0.12 to 2.3 eV. So a high barrier or a small cross-section here doesn't show that the real capture is slow."}, "known_error": "A random sample, of 69 levels of 25 defects, was repeated in HSE06 in a cell about twice as large, at one k-point. In gaps over 2 eV the levels moved by 0.3% of the gap on average, the relaxation energies by 1.5% of their mean and the barriers by 5% of theirs. In narrower gaps those were 1.3%, 7% and 27%, the last mostly in a few cases. Cross-sections typically moved under twofold, but at worst by over 10⁵ (in Ge). By the later, fuller set of those repeats, about one in nine distances between the minima, and one in seven Huang–Rhys factors, moved by 10% or more. Searching 26 crossings in all coordinates changed their barriers by about 20% of their mean, and lowered 5 by over 0.1 eV. In a small cell, VASP's HSE06 repeated 172 sums of the two relaxation energies to 0.3% of their mean in the wider gaps, and to 0.5% in the narrower. In one more it ended in another electronic state, and was 55% higher. A barrier that rests on an extended curve is rough. Searching 47 defects again, with three times the random moves, found a state that was over 0.1 eV lower at 5 of their 154 stable charges (3%), all in oxides.", "definitions": "Q is the mass-weighted distance along the straight line from the higher charge's minimum (x = 0) to the lower's (x = 1). A charge's relaxation energy is its energy at the other's structure above its own minimum. Its phonon energy is from the cell's curvature along Q about that minimum, and its Huang–Rhys factor counts the phonons in its relaxation. A barrier on the curves is the least classical energy at which the two states meet, with the carrier at its band's edge. Tunnelling or a crossing off the line can make a real activation energy far lower, and a repulsive centre's field adds to it. Marcus's is (released − λ)²/4λ, for the mean relaxation energy λ, where the two are within twofold. A capture is inverted if it releases more than the final charge's relaxation energy. Light's energies are vertical ones, between the level and that band's edge. They're given where they lie in the gap and both charges keep the carrier on the defect, and don't show that it glows. A width is at half height, for a Gaussian. It takes one vibration along the line for all those in the cell, and so is narrower than they would give wherever soft and stiff ones both take part. A cross-section is for direct capture by many phonons alone, into one final structure, and is the coefficient over √(3kT/m), with the density-of-states mass. It leaves out capture through excited or hydrogen-like states, other vibrations, Auger capture and light, so a real one can be far larger. The carrier is taken to be in its band, though many oxides trap holes by themselves. A host's atom between the sites, with an empty site beside it, has sometimes just swung aside by about 1 Å, with its bonds whole. A small v is a vacancy.", "band_gap_eV": {"HSE06": 8.11, "DD-r²SCAN": 10.15, "HISS": 9.45, "r²SCAN": 7.15}, "level_above_valence_band_eV": {"HSE06": 3.57, "DD-r²SCAN": 4.41, "HISS": 3.97, "r²SCAN": 2.93}, "distance_between_the_minima_u½Å": {"HSE06": 1.15, "DD-r²SCAN": 1.17, "HISS": 1.15, "r²SCAN": 1.16}, "longest_move_of_an_atom_Å": {"HSE06": 0.1, "DD-r²SCAN": 0.11, "HISS": 0.11, "r²SCAN": 0.1}, "part_of_each_relaxation_energy_from_ions_beyond_the_cell_eV": 0.39, "states": [{"charge": 2, "net_spin_μB": 0, "structure_in_HSE06": "One Nb lies on a 6-fold site of Al, with 6 O at 1.88 to 2.04 Å.", "relaxation_energy_eV": {"HSE06": 1.21, "DD-r²SCAN": 1.29, "HISS": 1.29, "r²SCAN": 1.16}, "phonon_energy_meV": {"HSE06": 74, "DD-r²SCAN": 76, "HISS": 77, "r²SCAN": 71}, "Huang_Rhys_factor": {"HSE06": 15.0, "DD-r²SCAN": 15.0, "HISS": 15.0, "r²SCAN": 14.0}}, {"charge": 1, "net_spin_μB": 1, "structure_in_HSE06": "One Nb lies on a 6-fold site of Al, with 6 O at 1.90 to 2.09 Å.", "relaxation_energy_eV": {"HSE06": 1.24, "DD-r²SCAN": 1.32, "HISS": 1.33, "r²SCAN": 1.19}, "phonon_energy_meV": {"HSE06": 73, "DD-r²SCAN": 75, "HISS": 76, "r²SCAN": 71}, "Huang_Rhys_factor": {"HSE06": 15.0, "DD-r²SCAN": 16.0, "HISS": 16.0, "r²SCAN": 15.0}}], "electron_capture": {"reaction": "Nb_Al(+2) + e⁻ → Nb_Al(+1)", "centre": "attractive", "energy_released_eV": {"HSE06": 4.54, "DD-r²SCAN": 5.74, "HISS": 5.47, "r²SCAN": 4.22}, "barrier_rests_on_an_extended_curve_in": "HSE06, DD-r²SCAN, HISS and r²SCAN", "barrier_on_the_curves_eV": {"DD-r²SCAN": "over 2.5", "HISS": "over 2.5"}, "Marcus's_barrier_eV": {"HSE06": 2.23, "DD-r²SCAN": "over 2.5", "HISS": "over 2.5", "r²SCAN": 1.98}, "emitted_light_eV": {"HSE06": 3.3, "DD-r²SCAN": 4.42, "HISS": 4.15, "r²SCAN": 3.03}, "its_width_at_0_K_eV": {"HSE06": 0.75, "DD-r²SCAN": 0.77, "HISS": 0.78, "r²SCAN": 0.73}, "absorbed_light_that_frees_the_carrier_eV": {"HSE06": 5.75, "DD-r²SCAN": 7.03, "HISS": 6.76, "r²SCAN": 5.38}, "doubts_on_the_cross_section": "In HSE06 the capture releases over three times its relaxation energy, where one vibration gives far too little, and other routes usually take over. An attractive centre often captures much faster through its hydrogen-like states.", "direct_multiphonon_cross_section_at_300_K_cm²": {"HSE06": "under 1e-24", "DD-r²SCAN": "under 1e-24", "HISS": "under 1e-24", "r²SCAN": "under 1e-24"}, "in_HSE06": {"coupling_eV_per_u½Å": 0.023, "coupling_taken_at": "Nb_Al(+1)", "Sommerfeld_factor_at_300_K": 20.0}}, "hole_capture": {"reaction": "Nb_Al(+1) + h⁺ → Nb_Al(+2)", "centre": "repulsive", "energy_released_eV": {"HSE06": 3.57, "DD-r²SCAN": 4.41, "HISS": 3.97, "r²SCAN": 2.93}, "Marcus's_barrier_eV": {"HSE06": 1.12, "DD-r²SCAN": 1.84, "HISS": 1.36, "r²SCAN": 0.65}, "emitted_light_eV": {"HSE06": 2.36, "DD-r²SCAN": 3.12, "HISS": 2.68, "r²SCAN": 1.77}, "its_width_at_0_K_eV": {"HSE06": 0.74, "DD-r²SCAN": 0.76, "HISS": 0.77, "r²SCAN": 0.71}, "absorbed_light_that_frees_the_carrier_eV": {"HSE06": 4.82, "DD-r²SCAN": 5.73, "HISS": 5.3, "r²SCAN": 4.12}, "doubts_on_the_cross_section": "The coupling is that of one of several orbitals of nearly the same energy, so the carrier's own may differ.", "direct_multiphonon_cross_section_at_300_K_cm²": {"HSE06": "under 1e-24", "DD-r²SCAN": "under 1e-24", "HISS": "under 1e-24", "r²SCAN": 2.7e-23}, "in_HSE06": {"coupling_eV_per_u½Å": 0.017, "coupling_taken_at": "Nb_Al(+2)", "Sommerfeld_factor_at_300_K": 0.0013}}, "agreement_between_methods": {"the_level_lies": {"in the gap's lower half": "HSE06, DD-r²SCAN, HISS and r²SCAN"}, "the_lower_barrier_on_the_curves_is": {"the hole's": "HSE06, DD-r²SCAN, HISS and r²SCAN"}, "the_electron's_capture_is": {"inverted": "HSE06, DD-r²SCAN, HISS and r²SCAN"}, "the_hole's_capture_is": {"inverted": "HSE06, DD-r²SCAN, HISS and r²SCAN"}, "range_of_λ_among_the_hybrids_as_percent_of_its_mean": 6}, "atoms_in_HSE06": {"orbital_that_takes_the_carrier": "By Löwdin's projections at x = 0.5 and one k-point, which can make like atoms differ, it has 77% on Nb1 (mostly d) and 5% on O1 (mostly p), and 0% on the half of the atoms that is furthest from the defect.", "bonds_and_near_distances_that_change_most_Å_from_+2_to_+1": ["O1–Nb1 1.884 → 2.005", "Al3–O1 2.034 → 1.922", "O3–Nb1 1.884 → 1.986", "O3–Al4 2.034 → 1.944", "Al1–O1 2.082 → 1.995", "Al2–O3 2.082 → 2.007"], "columns": "atom | place at x = 0, in Å from the defect's middle | move to x = 1, in Å | moments at x = 0 and 1, in μB | Bader charges likewise", "nearest_atoms": ["Nb1 | 0.00 0.00 0.00 | 0.04 -0.03 0.00 | 0.00 0.76 | 2.97 2.55", "O1 | -1.71 0.07 -0.80 | -0.07 0.05 -0.03 | 0.00 0.05 | -1.47 -1.59", "O2 | 0.79 -1.51 -0.80 | 0.01 -0.06 -0.03 | 0.00 0.00 | -1.47 -1.53", "O3 | 0.92 1.44 -0.80 | 0.07 0.08 -0.02 | 0.00 0.05 | -1.47 -1.58", "O4 | -0.71 -1.30 1.40 | -0.02 -0.03 0.04 | 0.00 0.03 | -1.58 -1.61", "O5 | -0.77 1.27 1.40 | 0.01 -0.01 0.00 | 0.00 0.00 | -1.58 -1.61", "O6 | 1.48 0.04 1.40 | 0.04 0.02 0.03 | 0.00 0.03 | -1.58 -1.60", "Al1 | -2.48 1.44 0.57 | 0.03 -0.03 -0.03 | 0.00 0.01 | 2.59 2.59", "Al2 | 2.49 1.43 0.57 | -0.04 0.00 -0.02 | 0.00 0.01 | 2.59 2.59", "Al3 | -2.42 1.40 -2.16 | 0.02 -0.02 0.02 | 0.00 0.01 | 2.59 2.59"]}, "curves_in_HSE06": {"columns": "x | Q in u½Å | the cell's energy in eV above its own minimum, of Nb_Al(+2) | of Nb_Al(+1). Brackets mark a point that the curve leaves out, as one charge's electrons are changing their state there or before it, and a dash one that wasn't obtained.", "points": ["-1.65 | -1.90 | 2.614 | –", "-1.23 | -1.42 | 1.412 | –", "-0.82 | -0.95 | 0.610 | –", "-0.41 | -0.47 | 0.146 | (1.639)", "0.00 | 0.00 | 0.000 | 0.847", "0.25 | 0.29 | 0.053 | 0.481", "0.50 | 0.58 | 0.210 | 0.214", "0.75 | 0.86 | 0.466 | 0.053", "1.00 | 1.15 | 0.818 | 0.000", "1.41 | 1.62 | 1.586 | 0.138", "2.30 | 2.65 | 4.097 | 1.398", "2.77 | 3.20 | 5.874 | 2.600"]}, "host_crystal": {"primitive_cell_Å": ["-4.7596 0.0000 0.0000", "2.3798 -4.1219 0.0000", "-2.3798 1.3740 4.3321"], "supercell_matrix": [[-2, -3, -1], [0, 2, -1], [3, 0, -1]], "nearest_image_Å": 12.7, "means_over_directions_in_r²SCAN": {"optical_permittivity": 3.1, "static_permittivity": 10.1, "mean_longitudinal_optical_phonon_meV": 108}, "masses_of_one_band_and_valley_in_HSE06": {"electron": {"density_of_states": 0.38, "harmonic_mean": 0.38}, "hole": {"density_of_states": 2.1, "harmonic_mean": 0.9}}}, "run_times": ["HSE06 relaxation and search for lower electronic states in our DFT code, 3 runs (190 atoms): 18 to 44 s each on one H100.", "HSE06 in our DFT code: both charges' relaxations, the points of both curves, and the searches for lower electronic states (190 atoms): 203 s on one H100.", "HSE06 relaxation of the perfect supercell, and band edges in the primitive cell, in our DFT code (190 atoms): 22 s on one H200.", "HSE06 electron–phonon couplings with the band edges in our DFT code (190 atoms): 137 s on one H100.", "DD-r²SCAN in our DFT code: both charges' relaxations, the points of both curves, and the searches for lower electronic states (190 atoms): 271 s on one H100.", "DD-r²SCAN relaxation of the perfect supercell, and band edges in the primitive cell, in our DFT code (190 atoms): 14 s on one H200.", "HISS in our DFT code: both charges' relaxations, the points of both curves, and the searches for lower electronic states (190 atoms): 287 s on one H100.", "HISS relaxation of the perfect supercell, and band edges in the primitive cell, in our DFT code (190 atoms): 28 s on one H200.", "r²SCAN in our DFT code: both charges' relaxations, the points of both curves, and the searches for lower electronic states (190 atoms): 838 s on 32 vCPUs (AMD EPYC 9755).", "r²SCAN relaxation of the perfect supercell, and band edges in the primitive cell, in our DFT code (190 atoms): 12 s on 32 vCPUs (AMD EPYC)."]}